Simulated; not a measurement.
{"formula": "Ta2CrCo3", "space_group": "R-3m", "property": "plasma frequency and Fermi velocity", "method": {"name": "r²SCAN", "program": "The DFT code and BoltzTraP2 26.3.1", "known_error": "In our tests on 28 metals, its plasma frequencies missed the measured ones by 13% in the median and were mostly too high, most of all in the magnets Fe and FeSn, at 1.7 and 2.6 times the measured."}, "notes": ["BoltzTraP2 interpolated the bands from 1834 irreducible k-points. The sums over the Fermi surface are at 300 K, without spin–orbit coupling. The plasma frequency is Drude's, unscreened. All electrons are taken to have one mean free path λ, which isn't calculated. Correlations that make electrons heavier are left out.", "These are the figures of the magnetic order that is given, and can change much with that order.", "The remaining notes are on the crystal's structure and ground state.", "r²SCAN puts the magnetic metals Cr, Fe and Co too low in energy beside many of their compounds, so one that has been made can seem unstable, most of all where that element is among its competing phases.", "r²SCAN can give a metal moments that are too large, or that the real one lacks, and can choose the wrong order."], "structure": {"cell": {"a": 4.814, "c": 11.769}, "sites": [["Ta", "6c", 0, 0, 0.3738], ["Cr", "3a", 0, 0, 0], ["Co", "9d", 0.5, 0, 0.5]], "relaxed_in": "r²SCAN", "starting_structure": "a calculated one from the Alexandria database"}, "values": {"plasma_frequency_eV": 2.7, "rms_fermi_velocity_1e5_m_per_s": 2.14, "resistivity_times_mean_free_path_1e-16_ohm_m2": 16.6, "lowest_plasma_frequency_eV": 2.6, "highest_plasma_frequency_eV": 2.87, "resistivity_times_mean_free_path_along_best_axis_1e-16_ohm_m2": 15.0, "resistivity_times_mean_free_path_along_worst_axis_1e-16_ohm_m2": 17.5, "spin_polarisation_of_current_percent": 26}, "ground_state": {"method": "r²SCAN", "program": "dft", "energy_above_hull_meV_per_atom": 80, "magnetic_order": "ferromagnetic"}, "notes_on_the_results": {"notes": ["The plasma frequency is 2.60 eV in the ab plane and 2.87 along c, with a root mean square of 2.70.", "The resistivity times λ is 17.5 × 10⁻¹⁶ Ω m² in the ab plane and 15.0 along c, with a harmonic mean of 16.6.", "The mean plasma frequency is 2.14 eV for the majority spin and 1.64 eV for the minority spin, which add in squares. In these sums the two spins have 0.31 and 0.48 states per eV and atom, with root-mean-square velocities of 2.71 and 1.67 × 10⁵ m/s. With one relaxation time, the current's spin polarisation is 26%, in favour of the majority spin."]}, "run_times": {"this_property": ["r²SCAN single point with band energies, 9 runs (6 atoms, 10×10×10 k-mesh, spin-polarised): from 11 s (bands at 111 k-points) to 18 s (bands at 320 k-points) on 16 vCPUs (AMD EPYC), summing to 2.3 min.", "BoltzTraP2, band interpolation and Boltzmann transport, 4 runs (6 atoms): from 7 s (12 bands, 288 irreducible k-points) to 31 s (13 bands, 1,834 irreducible k-points) on 4 vCPUs (AMD EPYC), summing to 57 s.", "Together these used 41 vCPU-minutes."]}}